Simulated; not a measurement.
{"formula": "SrSbTeO6", "space_group": "P-31c", "property": "Mössbauer parameters", "of": {"nucleus": "121Sb"}, "method": {"name": "r²SCAN", "program": "dft", "known_error": "In our tests its isomer shifts missed 16 measured ones by 0.5 mm/s on average, and its quadrupole couplings missed 83 measured ones of various elements, three of them Sb's, by 10% in the median."}, "notes": ["The parameters are for atoms at rest. Velocities are for the γ ray of 37.13 keV. The coupling is eQVzz, for the ground level's tabulated quadrupole moment Q of −543 mb (Stone, IAEA, INDC(NDS)-0833, 2021).", "The hyperfine field rests on the calculated magnetic order, leaves out its orbital and dipolar parts, and isn't given as a value. At Sb in Pd₂MnSb it was 15% too large (Phys. Rev. C 13, OSTI 7362589).", "The isomer shift is against InSb, from the density at the nucleus by a straight line that is fitted to the measured shifts of 16 sites. In our tests that line put InSb itself at +0.47 mm/s, and not at zero. How well it ranks similar crystals hasn't been tested.", "Spin–orbit coupling is left out, which can move the gradients at and beside Sb and Te. In our tests it moved some heavy elements' by next to nothing, and Bi's in Bi₂Se₃ by over half.", "The gradients are those of the magnetic state, whose order, uneven filling of the orbitals or slight distortion can give a site a gradient or an asymmetry that the structure's symmetry forbids.", "The remaining notes are on the crystal's structure and ground state.", "r²SCAN can choose the wrong magnetic order, or give one to a crystal that really has none.", "By the formula's charges, its Sb or Te has a partly filled s shell, so in the real crystal those ions may split into two valences, and have no moments. In our tests the lowest forms of BaBiO₃, SrBiO₃ and BiO₂ had two Bi sites and no moments."], "caution": "The crystal's structure or ground state is in some doubt; see the notes after the results.", "values": {"sites": {"Sb": {"isomer_shift_mm_per_s": 7.48, "quadrupole_coupling_mm_per_s": -1.74, "Vzz_1e21_V_per_m2": 3.98, "asymmetry": 0.0, "Vzz_axis": "along c", "contact_hyperfine_field_T": null}}}, "structure": {"cell": {"a": 5.406, "c": 10.715}, "sites": [["Sr", "2b", 0, 0, 0], ["Sb", "2c", "1/3", "2/3", 0.25], ["Te", "2d", "2/3", "1/3", 0.25], ["O", "12i", 0.0085, 0.3806, 0.1459]], "relaxed_in": "r²SCAN", "starting_structure": "a calculated one from the Alexandria database"}, "ground_state": {"method": "r²SCAN", "program": "dft", "energy_above_hull_meV_per_atom": 128, "magnetic_order": "antiferromagnetic"}, "notes_on_the_results": {"notes": ["At Sb the calculation gives a contact hyperfine field of size 4.4 T.", "By Löwdin's projections, Sb's valence shell holds 1.01 s and 1.75 p electrons, of which the p orbital along the axis of Vzz holds 0.57 electrons, and the two across it 0.59 each on average. These counts move charge from anions to cations, so they compare only between sites with like neighbours, and to about 0.03 electron. In our tests an imbalance of under 0.2 electron followed the gradient poorly. In a few test crystals an s electron was worth about −19 mm/s of shift, and a p electron +1.", "The remaining notes are on the crystal's structure and ground state.", "The ground state's band edges weren't searched for again with spin–orbit coupling, so its gap with that may be too wide.", "In r²SCAN, a gap as narrow as this crystal's is often half the real one, or less."]}, "run_times": {"this_property": ["r²SCAN single point with electric field gradients (36 atoms, 192 k-points, spin-polarised): 89 s on 16 vCPUs (AMD EPYC).", "r²SCAN single point (36 atoms, 192 k-points, spin-polarised): 1.9 min on 16 vCPUs (AMD EPYC).", "Together these used 54 vCPU-minutes."]}}